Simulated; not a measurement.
{"title": "A matched pair for the selective deposition of Mo: MoO₂(acac)₂, with Hacac as the inhibitor, on W(110) and on Si₃N₄", "precursor": "MoO₂(acac)₂ [bis(acetylacetonato)dioxomolybdenum]", "inhibitor": "Hacac [acetylacetone (enol)]", "co-reactant": "H₂ [hydrogen]", "series": ["Selective deposition: each precursor, after Hacac [acetylacetone (enol)], on two surfaces. The first is bare W(110), and the second is amorphous Si₃N₄ with 4.3 NH₂ and 4.3 NH per nm²", "Selective deposition: MoO₂(acac)₂ [bis(acetylacetonato)dioxomolybdenum], after each inhibitor, on two surfaces. The first is bare W(110), and the second is amorphous Si₃N₄ with 4.3 NH₂ and 4.3 NH per nm²"], "method": "Plane-wave PAW DFT, on periodic slabs. Learned potentials quenched any glass and proposed the poses and paths, and r²SCAN+rVV10 refined the lowest, so it gives the structures, bond lengths and charges. The other functionals' energies are single points on those structures, with hybrids only where the slab has a gap. A lower pose or path may exist, and only a few sorts of first reaction were searched. On a layer those were up to three sorts at what is left of the surface, and one attack on the inhibitor.", "known_errors": "Such calculations failed our test of whether they predict a measured selectivity. A kinetic rule, which we fixed beforehand, turned their energies into a call of growth on one surface, on the other, or with no selectivity. It was right for 22 of 50 published cases (44%), where always saying “no selectivity” is right for 25. Of the 25 selective cases it got 6 and had 3 backwards, and it called 9 of the other 25 selective. Where all the functionals agreed it was right for 19 of 38. On 24 further cases it got 11, as does that same guess. This tests the slabs, the energies and that rule together, and says nothing of any one energy's accuracy. The simpler comparisons of rates that are given here weren't tested themselves, and neither they nor the methods' agreement should be read as a forecast of whether or where a film grows. Each surface is one small, ideal patch, which is taken to stay as it is. A rate is that of the most reactive site that was found, however scarce, so a face with few such sites can seem as reactive as one with many. Steps, grain boundaries, dirt, later reactions, the precursor's decomposition in the gas and the growth of nuclei are left out, so a ratio of first steps' rates isn't a film's selectivity. This method's transition states missed our check against measurements: r²SCAN+rVV10 put 18 of 19, mostly of small molecules on silicon and metals, lower against the gas than experiments do, and was off by 0.38 eV on average (76% of their mean size, or 3.7 decades in a rate at 250 °C), and rev-vdW-DF2 by 0.30 eV (59%). A second check judged r²SCAN+rVV10's mean errors by pass marks that we fixed beforehand. Its measurements are mostly of small molecules, and its desorptions mostly of weakly bound ones, near 200 K. The 55 free-energy barriers to desorption from metals were 22% off, mostly too high, which passes, but is no better than guessing one value for all (rev-vdW-DF2 was 30% off, mostly too low, and misses). Without Au and Ag r²SCAN+rVV10's error is 32%, which would miss. The 31 on bare oxides and graphite were 18% off, which passes (rev-vdW-DF2 was 29% off, and misses). The 20 prefactors of desorption were 1.5 decades off, mostly too high, which only just passes, but is no better than guessing one value for all. The 16 free-energy barriers to a first reaction on metals were 26% off, mostly too low, which misses (rev-vdW-DF2 was 26% off, mostly too low, and misses). The 14 free-energy barriers to a layer's decomposition on metals were 51% off, mostly too high, which misses, and is no better than guessing one value for all (rev-vdW-DF2 was 50% off, and misses). The worst was four times too high, in a perfect layer that left its fragments no free site, and 3 more layers gave no value. The 10 chances that a precursor reacts at a collision were 4.2 decades off, too high in 8, which misses, and is no better than guessing one value for all (rev-vdW-DF2 was 4.0 decades off, too high in 8, and misses). About half of those references are our estimates from the dose that saturates a face, whereas the calculation is for its best site. The 12 chances that H₂ or CH₄ reacts at a collision with a metal were 1.6 decades off, too high in 12, which passes (rev-vdW-DF2 was 1.0 decades off, too high in 10, and passes). The 43 full layers' densities were 27% off, which misses. On metals the outcome was right for 42 of 43 molecules that react on heating, and 18 of 27 that leave whole, which misses. Another 5 of its slowest cases hadn't ended. No rate was checked for a precursor of Mo, Ru or Hf, on a native oxide, or for any precursor on a layer. The Si₃N₄ slab isn't in its lowest form. The values here count from the slab as it was prepared, unless they say otherwise.", "definitions": "Energies are electronic ones, in eV, with no zero-point term. A binding energy, a top and a reaction energy count from the surface and the molecule apart, and are negative where they lie lower. A reaction's top is its highest saddle, or what stands in for one, and its products may lie higher still. Its barrier is that top above the whole molecule's bound state, as it's given. No barrier was searched between that state and the gas or a path's start, so the desorption barrier is taken as the binding's size. A reaction's values are those of the site where its path was followed, and its product may lie lower at another. A table of the fastest reaction's rates takes each method's own fastest at each temperature. But on a layer each reaction's way in from the gas was followed too, and gives the top where it's the harder step. A layer's loss counts from the intact layer, with any co-reactant apart. It's that of one of the better-held molecules, so a weaker one may go sooner, and the last ones later. A method that has no value for it is given r²SCAN+rVV10's in the fates. Those and the uptakes are a freshly dosed layer's, before any co-reactant. A star marks what is bound to the surface, and ·H a molecule or ligand that has taken up a hydrogen.", "rates": {"about": "Rates are by transition-state theory, from each named method's energies on r²SCAN+rVV10's structures, with a value for each temperature. The spread is the range of the methods' logarithms. rev-vdW-DF2 and optB88-vdW are close kin, so their agreement shows little. Gases are ideal, with their translation, rigid rotation, symmetry number and spin. Calculated vibrations are r²SCAN+rVV10's harmonic ones, of the whole molecule and of the surface's light atoms that it engages. A small imaginary one counts as real, and any under 50 cm⁻¹ is raised to that. Estimated vibrations come from a rule of ours, which turns a gas's rigid motions into soft vibrations and is fitted to calculated ones, so their prefactors are only typical ones. On 919 calculated states, most of them outside that fit, it misses the free energy's thermal part by 12% on average (about 13-fold in a rate at 280 °C), and by far more with bulky ligands, so it's shifted to match a like calculated state where there is one. For a bulky precursor that is bonded or reacting on an insulator's layer, that shift instead comes from fits of ours to how tightly its structure is held, made on about 4,000 calculated states. With each face left out in turn, they miss those states' thermal part by 5% on average (about threefold in a rate at 250 °C). They're less sure in the most crowded states, and at a top that is no saddle. On a conductor's layer the same fits are used, and are less sure, since they were made on insulators. They're corrected there by half of their mean miss on the clean face, for that precursor or else for others. Every site is taken to cover 0.2 nm², to match the calculated one, to ignore its neighbours and to trap each molecule that strikes it while it's empty. Desorption follows from that by detailed balance. “At once” marks a constant over kT/h, about 10¹³ s⁻¹, where this theory fails and no spread is given. A reaction's rate is how fast an unreacted site is converted for good, if that were its only reaction. A product can fall back until its by-product leaves, or until a further step uses it up, which is assumed to take a second. Only the time that a site spends unreacted is counted, so a rate can exceed that step's. A layer's group that leaves as a molecule counts as lost only once it's in the gas. An H atom that splits off an arriving molecule on a metal is assumed not to return. The rate includes the wait for a molecule, so it can't exceed the collisions, and methods that all reach that limit may still differ on the barrier. Tunnelling, other conformers and a weakly bound molecule's free gliding are left out, so the spread isn't the whole error. These are single steps on an ideal face, and not rates of growth.", "celsius": [150, 250, 350], "pressures_Pa": {"precursor": 10, "inhibitor": 100, "co-reactant": 100}}, "surfaces": {"W(110)": {"is": "bare W(110)", "work_function_eV": {"r²SCAN+rVV10": 4.99}}, "Si₃N₄": {"is": "amorphous Si₃N₄ with 4.3 NH₂ and 4.3 NH per nm²", "note": "This is one patch of 1.2 nm² of one glass, whose sites differ from each other and from other patches'. Its top has tetrahedra that share an edge, which may be unusually reactive.", "slab's_band_edges_from_the_vacuum_eV": {"r²SCAN+rVV10": {"highest_filled": -4.53, "lowest_empty": -0.76}, "HSE06-D3(BJ)": {"highest_filled": -5.15, "lowest_empty": -0.75}}}}, "precursor_on_the_clean_surfaces": {"W(110)": {"cell": "1.48 nm², 84 atoms before the gas, 3×3 k-points and 540 eV", "doubts": ["Some of these results are doubtful; see the notes after them."], "whole_molecule": {"held_by": "7 bonds between its O and the face's W, 3 bonds between its Mo and the face's W and 4 bonds between its C and the face's W", "shortest_distances_Å": {"its O to the face's W": 2.01, "its Mo to the face's W": 2.82, "its C to the face's W": 2.33}, "its_most_stretched_bond": "Mo–O, by 24%", "bader_charge_of_the_bound_molecule_e": -2.5, "binding_energy_eV": {"r²SCAN+rVV10": -6.31, "rev-vdW-DF2": -5.32, "optB88-vdW": -5.24, "spread": "1.07 eV (17%)"}, "vibrations": "calculated", "desorption": {"log10_prefactor_per_second_at_250_C": 21.8, "log10_rate_constant_per_second": {"r²SCAN+rVV10": [-53.7, -39.2, -29.4], "rev-vdW-DF2": [-41.9, -29.7, -21.5], "optB88-vdW": [-41.0, -28.9, -20.8], "spread": [12.7, 10.3, 8.6]}}}, "fastest_reaction_by_r²SCAN+rVV10_at_250_C": {"equation": "MoO₂(acac)₂ → C₁₀H₁₃MoO₆* + H*, by C–H scission", "sort": "scission of one of its C–H bonds", "lengths_at_its_top_Å": {"C–H, parting": 1.45}, "bader_charge_of_the_gas's_atoms_at_its_end_e": -3.41, "reaction_energy_eV": {"r²SCAN+rVV10": -7.36, "rev-vdW-DF2": -6.38, "optB88-vdW": -6.18, "spread": "1.18 eV (16%)"}, "vibrations": "calculated"}, "other_reactions": [{"equation": "MoO₂(acac)₂ → MoO(acac)₂* + O*", "doubts": ["Some of these results are doubtful; see the notes after them."], "r²SCAN+rVV10": {"reaction_energy_eV": -7.15}, "notes_on_the_results": {"doubts": ["One of its bonds parts where no saddle was located, so its saddle is that of another stage.", "Its saddle is very loose, or another motion's.", "Its reaction energy is that of a lower form of the product, to which no way was calculated."]}}, {"equation": "MoO₂(acac)₂ → MoO₂(acac)* + acac*", "doubts": ["Some of these results are doubtful; see the notes after them."], "r²SCAN+rVV10": {"reaction_energy_eV": -6.48}, "notes_on_the_results": {"doubts": ["At 250 °C its product mostly falls back.", "One of its bonds parts where no saddle was located, so its saddle is that of another stage.", "Its reaction energy is that of a lower form of the product, to which no way was calculated."]}}], "notes_on_the_results": {"doubts": ["The bound molecule has a bond far longer than in the gas (Mo–O, by 24%), so it's only loosely called whole."]}}, "Si₃N₄": {"cell": "2.33 nm², 210 atoms before the gas, 1×1 k-points and 540 eV", "doubts": ["Some of these results are doubtful; see the notes after them."], "whole_molecule": {"held_by": "1 hydrogen bond between its O and the face's H", "shortest_distances_Å": {"its O to the face's H": 2.16}, "bader_charge_of_the_bound_molecule_e": -0.04, "binding_energy_eV": {"r²SCAN+rVV10": -1.21, "rev-vdW-DF2": -1.01, "optB88-vdW": -1.36, "HSE06-D3(BJ)": -1.36, "spread": "0.35 eV (29%)"}, "vibrations": "calculated", "desorption": {"log10_prefactor_per_second_at_250_C": 19.5, "log10_rate_constant_per_second": {"r²SCAN+rVV10": [6.3, 8.9, 10.6], "rev-vdW-DF2": [8.6, 10.7, 12.1], "optB88-vdW": [4.5, 7.4, 9.3], "HSE06-D3(BJ)": [4.5, 7.4, 9.3], "spread": [4.1, 3.3, 2.8]}}}, "fastest_reaction_by_r²SCAN+rVV10_at_250_C": {"equation": "N–H* + MoO₂(acac)₂ → N–MoO₂(acac)* + Hacac", "doubts": ["Some of these results are doubtful; see the notes after them."], "sort": "exchange of its acac with the face's N–H", "lengths_at_its_top_Å": {"N–H, parting": 1.5, "H–O, forming": 1.1, "Mo–N, forming": 2.06}, "reaction_energy_with_the_by_product_in_the_gas_eV": {"r²SCAN+rVV10": -0.03, "rev-vdW-DF2": -0.05, "optB88-vdW": -0.16, "HSE06-D3(BJ)": -0.38, "ωB97M-V": -0.02, "spread": "0.36 eV"}, "the_same_with_the_product_settled_to_a_lower_form_which_the_rates_do_not_use_eV": {"r²SCAN+rVV10": -0.21, "rev-vdW-DF2": -0.21, "optB88-vdW": -0.33, "HSE06-D3(BJ)": -0.59, "ωB97M-V": -0.25, "spread": "0.38 eV (181%)"}, "desorption_barrier_of_the_by_product_eV": {"r²SCAN+rVV10": 0.81, "rev-vdW-DF2": 0.62, "optB88-vdW": 0.84, "HSE06-D3(BJ)": 0.69, "ωB97M-V": 0.86, "spread": "0.24 eV (30%)"}, "vibrations": "calculated", "log10_prefactor_per_second_at_250_C": 12.6, "notes_on_the_results": {"doubts": ["Another proposed path, which might be lower, came to nothing in DFT."]}}, "other_reactions": [{"equation": "N–H* + MoO₂(acac)₂ → N–MoO(OH)(acac)₂*", "doubts": ["Some of these results are doubtful; see the notes after them."], "r²SCAN+rVV10": {"reaction_energy_eV": -0.7}, "notes_on_the_results": {"doubts": ["At 250 °C its product mostly falls back.", "Its reaction energy is that of a lower form of the product, to which no way was calculated."]}}], "notes_on_the_results": {"doubts": ["D3's coefficients for Mo switch near these structures, by a step of about 0.13 eV for each such atom, so HSE06-D3(BJ)'s values are less sure."]}}}, "inhibitor_on_the_clean_surfaces": {"W(110)": {"cell": "1.13 nm², 64 atoms before the gas, 3×3 k-points and 540 eV", "whole_molecule": {"held_by": "2 bonds between its O and the face's W and 6 bonds between its C and the face's W", "shortest_distances_Å": {"its O to the face's W": 2.01, "its C to the face's W": 2.2}, "its_most_stretched_bond": "C–O, by 11%", "bader_charge_of_the_bound_molecule_e": -1.36, "binding_energy_eV": {"r²SCAN+rVV10": -3.12, "rev-vdW-DF2": -2.61, "optB88-vdW": -2.42, "spread": "0.70 eV (22%)"}, "vibrations": "calculated", "desorption": {"log10_prefactor_per_second_at_250_C": 20.7, "log10_rate_constant_per_second": {"r²SCAN+rVV10": [-16.9, -9.7, -4.8], "rev-vdW-DF2": [-10.7, -4.7, -0.6], "optB88-vdW": [-8.5, -2.9, 0.9], "spread": [8.4, 6.8, 5.7]}}}, "fastest_reaction_by_r²SCAN+rVV10_at_250_C": {"equation": "Hacac → C₅H₇O₂* + H*, by C–H scission", "doubts": ["Some of these results are doubtful; see the notes after them."], "sort": "scission of one of its C–H bonds", "lengths_at_its_top_Å": {"C–H, parting": 1.46}, "bader_charge_of_the_gas's_atoms_at_its_end_e": -1.91, "vibrations": "calculated", "log10_prefactor_per_second_at_250_C": 13.2, "notes_on_the_results": {"doubts": ["Its reaction energy is that of a lower form of the product, to which no way was calculated."]}}, "other_reactions": [{"equation": "Hacac → acac* + H*, by O–H scission"}]}, "Si₃N₄": {"cell": "1.16 nm², 105 atoms before the gas, 1×1 k-points and 540 eV", "whole_molecule": {"held_by": "2 hydrogen bonds between its O and the face's H", "shortest_distances_Å": {"its O to the face's H": 2.11}, "bader_charge_of_the_bound_molecule_e": 0.0, "binding_energy_eV": {"r²SCAN+rVV10": -0.72, "rev-vdW-DF2": -0.67, "optB88-vdW": -0.85, "HSE06-D3(BJ)": -0.76, "ωB97M-V": -0.76, "spread": "0.18 eV (25%)"}, "vibrations": "calculated", "desorption": {"log10_prefactor_per_second_at_250_C": 17.4, "log10_rate_constant_per_second": {"r²SCAN+rVV10": [10.2, 11.6, 12.5], "rev-vdW-DF2": [10.8, 12.0, 12.9], "optB88-vdW": [8.6, 10.3, 11.4], "HSE06-D3(BJ)": [9.7, 11.2, 12.2], "ωB97M-V": [9.6, 11.1, 12.1], "spread": [2.2, 1.7, 1.5]}}}, "fastest_reaction_by_r²SCAN+rVV10_at_250_C": {"equation": "NH₂* + Hacac → acac* + NH₃ (one of its paths)", "doubts": ["Its top is the highest structure on the lowest way through all that DFT's search calculated, and may be no true saddle.", "Some of these results are doubtful; see the notes after them."], "sort": "condensation of its O–H with the face's N–H group", "lengths_at_its_top_Å": {"O–H, parting": 1.83, "H–N, forming": 1.02, "Si–O, forming": 1.73}, "reaction_energy_with_the_by_product_in_the_gas_eV": {"r²SCAN+rVV10": -0.43, "rev-vdW-DF2": -0.37, "optB88-vdW": -0.56, "HSE06-D3(BJ)": -0.5, "ωB97M-V": -0.58, "spread": "0.21 eV (49%)"}, "vibrations": "calculated", "log10_prefactor_per_second_at_250_C": 11.9, "notes_on_the_results": {"doubts": ["An approximate top stands in for its transition state, so its rate is rough."]}}, "other_reactions": [{"equation": "Hacac → acac* + H*, by O–H scission, opening one of the face's Si–N bonds", "notes_on_the_results": {"doubts": ["At 250 °C its product mostly falls back."]}}, {"equation": "NH₂* + Hacac → acac* + NH₃ (one of its paths)", "r²SCAN+rVV10": {"reaction_energy_with_the_by_product_in_the_gas_eV": -0.04, "the_same_with_the_product_settled_to_a_lower_form_which_the_rates_do_not_use_eV": -0.2}}]}}, "inhibitor_layers": {"W(110)": {"form": "a layer of C₅H₇O₂ from Hacac, held by C–W and O–W bonds (Hacac → C₅H₇O₂* + ½ H₂)", "molecules_in_the_cell": 4, "molecules_per_nm2": 2.7, "height_Å": 4.1, "bonds_to_the_face": {"C–W": {"for_each_molecule": 4.0, "mean_Å": 2.34}, "O–W": {"for_each_molecule": 4.5, "mean_Å": 2.16}}, "share_of_the_face_hidden_from_above": 0.91, "widest_opening_from_above_Å": 1.3, "widest_opening_with_one_missing_Å": 5.1, "energy_of_adding_the_first_eV": {"r²SCAN+rVV10": -3.42, "rev-vdW-DF2": -3.03, "optB88-vdW": -3.04, "spread": "0.39 eV (11%)"}, "loss_by_H₂": {"equation": "C₅H₇O₂* + H₂ → Hacac + H*", "doubts": ["Some of these results are doubtful; see the notes after them."], "note": "In r²SCAN+rVV10 its top is crossed far faster than this, and the rate is set by the escape of what leaves.", "reaction_energy_with_the_by_product_adsorbed_eV": {"r²SCAN+rVV10": -0.29, "rev-vdW-DF2": -0.16, "optB88-vdW": -0.09, "spread": "0.20 eV (69%)"}, "reaction_energy_with_the_by_product_in_the_gas_eV": {"r²SCAN+rVV10": 2.28, "rev-vdW-DF2": 2.05, "optB88-vdW": 2.12, "spread": "0.23 eV (10%)"}, "vibrations": "calculated", "log10_rate_per_molecule_per_second": {"r²SCAN+rVV10": [-22.6, -14.3, -8.9], "rev-vdW-DF2": [-17.8, -10.5, -6.6], "optB88-vdW": [-17.8, -10.8, -7.1], "spread": [4.8, 3.8, 2.3]}, "notes_on_the_results": {"doubts": ["Its path passes through a minimum at -1.24 eV in r²SCAN+rVV10, and its rate includes the wait there, with another state's vibrations standing in for that minimum's.", "The layer is crowded, in that its weakest molecule gains 0.5 eV less than a lone one in r²SCAN+rVV10. Any one molecule's loss can relieve that, so a fast loss may only thin the layer."]}}}, "Si₃N₄": {"form": "a layer of C₅H₇O₂ from Hacac, held by O–Si bonds, in place of some of the face's NH₂ (Hacac + NH₂* → C₅H₇O₂* + NH₃)", "molecules_in_the_cell": 4, "molecules_per_nm2": 3.4, "height_Å": 4.0, "bonds_to_the_face": {"O–Si": {"for_each_molecule": 1.0, "mean_Å": 1.68}}, "hydrogen_bonds": {"the face's N–H to its O": {"for_each_molecule": 1.0, "mean_Å": 2.02}}, "share_of_the_face_hidden_from_above": 0.93, "widest_opening_from_above_Å": 1.2, "widest_opening_with_one_missing_Å": 3.9, "face's_protons_left_in_the_cell": {"N–H": 7}, "energy_of_adding_the_first_eV": {"r²SCAN+rVV10": -0.43, "rev-vdW-DF2": -0.37, "optB88-vdW": -0.56, "HSE06-D3(BJ)": -0.5, "ωB97M-V": -0.58, "spread": "0.21 eV (49%)"}, "notes_on_the_results": {"doubts": ["By r²SCAN+rVV10 this form wouldn't be taken up in 100 s at 100 Pa and then stay for a second, between 100 and 300 °C, so the layer may not form."]}}}, "precursor_on_a_full_layer": {"W(110)": {"cell": "1.48 nm², with 140 atoms in the slab and its layer, 2×2 k-points and a cutoff of 540 eV", "not_searched": ["No attack on the inhibitor was searched, since none of the usual sorts suits it and this precursor.", "The clean face's reaction MoO₂(acac)₂ → MoO₂(acac)* + acac* wasn't searched here."], "whole_molecule": {"held_by": "no bond or hydrogen bond, going by distances", "shortest_distances_Å": {"its O to an inhibitor's H": 2.31}, "height_of_its_Mo_above_the_undisturbed_layer's_highest_heavy_atom_Å": 2.7, "bader_charge_of_the_bound_molecule_e": -0.06, "binding_energy_eV": {"r²SCAN+rVV10": -0.92, "rev-vdW-DF2": -0.75, "optB88-vdW": -1.07, "spread": "0.32 eV (35%)"}, "vibrations": "estimated", "desorption": {"log10_prefactor_per_second_at_250_C": 18.6, "log10_rate_constant_per_second": {"r²SCAN+rVV10": [8.9, 10.8, 12.0], "rev-vdW-DF2": [11.0, 12.4, "at once"], "optB88-vdW": [7.2, 9.4, 10.8], "spread": [3.8, 3.0, null]}}}, "other_reactions": [{"equation": "MoO₂(acac)₂ → C₁₀H₁₃MoO₆* + H*, by C–H scission", "r²SCAN+rVV10": {"reaction_energy_eV": 0.12}}]}, "Si₃N₄": "It isn't given here, since this layer isn't shown to stay at any of these temperatures, by any of the methods."}, "precursor_on_a_layer_with_one_molecule_missing": {"W(110)": {"cell": "1.48 nm², with 126 atoms in the slab and its layer, 2×2 k-points and a cutoff of 540 eV", "not_searched": ["No further reaction was searched, since in the learned potential the precursor reacts freely with the face itself."], "whole_molecule": {"held_by": "bonding of its O to the face's W and bonding of its Mo to the face's W", "shortest_distances_Å": {"its O to the face's W": 2.03}, "height_of_its_Mo_above_the_undisturbed_layer's_highest_heavy_atom_Å": -0.8, "bader_charge_of_the_bound_molecule_e": -2.07, "binding_energy_eV": {"r²SCAN+rVV10": -4.82, "rev-vdW-DF2": -4.11, "optB88-vdW": -4.25, "spread": "0.71 eV (15%)"}, "vibrations": "estimated", "desorption": {"log10_prefactor_per_second_at_250_C": 22.4, "log10_rate_constant_per_second": {"r²SCAN+rVV10": [-34.7, -23.8, -16.4], "rev-vdW-DF2": [-26.1, -16.9, -10.6], "optB88-vdW": [-27.9, -18.3, -11.8], "spread": [8.6, 6.9, 5.8]}}}, "fastest_reaction_by_r²SCAN+rVV10_at_250_C": {"equation": "MoO₂(acac)₂ → C₁₀H₁₃MoO₆* + H*, by C–H scission", "doubts": ["Some of these results are doubtful; see the notes after them."], "sort": "scission of one of its C–H bonds", "lengths_at_its_top_Å": {"C–H, parting": 1.49}, "reaction_energy_eV": {"r²SCAN+rVV10": -5.0, "rev-vdW-DF2": -4.15, "optB88-vdW": -4.32, "spread": "0.85 eV (17%)"}, "vibrations": "estimated", "log10_prefactor_per_second_at_250_C": 12.4, "notes_on_the_results": {"doubts": ["By r²SCAN+rVV10 at 250 °C its H could return within a second, so its rate holds only if that H is carried off."]}}}, "Si₃N₄": "It isn't given here, since this layer isn't shown to stay at any of these temperatures, by any of the methods."}, "comparison": {"about": "These are calculated steps on ideal slabs, and no forecast of whether or where a film grows, even where the methods agree. A rule that we built on such steps called 22 of 50 published cases of selective deposition rightly (44%), where always saying “no selectivity” gets 25. What follows comes from the same states as the rates above. The precursor's uptake is how often an empty site gains it for at least a second. Where the bound molecule stays that long, every collision is assumed to count, less any that a calculated saddle before that state turns back. Otherwise it's the collisions times the chance of its likeliest reaction that leaves its central atom there. It has a range where a product can fall back or carry that atom off, or where the whole molecule, if it ignored its neighbours, would fill most sites but leaves within a second, as the further step that uses that state up takes a second or no time. Where r²SCAN+rVV10 has a by-product leave within that second, its calculated exit is the further step, and gives no range. By our own criterion the inhibitor stays where a lone molecule takes the layer's form within 100 s at 100 Pa, and then can't return to the gas within a second. A form that loses an H to a metal, or an acidic one to a bare metallic nitride's N or a metal's adsorbed O (whose hop to the metal is assumed), stays instead unless it's over 0.2 eV uphill in free energy, with that H adsorbed or gone as H₂ at 0.1 Pa, and always where we lack the H's energy. The layer is then taken to be complete, unless heat removes one of its molecules, or takes one over the top of a scission on a metal (other than a β hydrogen's), within a second, which may only thin it, and the precursor then has no rate. Nor has it where a form that wouldn't last crosses such a top, or loses one of two fragments other than H, sooner than it returns to the gas. Otherwise, where no form stays the surface is taken to be clean, though a few molecules may still break there, and where only another form does, whose layer wasn't calculated, the precursor has no rate. A layer is full by our own cut-off on what a further molecule gains, and a missing molecule's site is as it was before the inhibitor came. Further bonds, cross-links and reactions of a molecule's leftover ligands are left out, and only a few sorts of loss were searched. A form that has given off a by-product is assumed not to return, though on a hydroxylated oxide it might, by taking a neighbouring OH's proton.", "the_inhibitor's_fate": {"W(110)": {"note": "These leave out its decomposition, which has no calculated rate.", "r²SCAN+rVV10": ["stays unless it decomposes", "stays unless it decomposes", "stays unless it decomposes"], "rev-vdW-DF2": ["stays unless it decomposes", "stays unless it decomposes", "stays unless it decomposes"], "optB88-vdW": ["stays unless it decomposes", "stays unless it decomposes", "stays unless it decomposes"]}, "Si₃N₄": {"r²SCAN+rVV10": ["reacts too slowly to stay", "reacts too slowly to stay", "reacts too slowly to stay"], "rev-vdW-DF2": ["reacts too slowly to stay", "reacts too slowly to stay", "reacts too slowly to stay"], "optB88-vdW": ["reacts too slowly to stay", "reacts too slowly to stay", "reacts too slowly to stay"], "HSE06-D3(BJ)": ["reacts too slowly to stay", "reacts too slowly to stay", "reacts too slowly to stay"], "ωB97M-V": ["reacts too slowly to stay", "reacts too slowly to stay", "reacts too slowly to stay"]}}, "log10_of_the_precursor's_uptake_on_W(110)_over_that_on_Si₃N₄": {"without the inhibitor": {"r²SCAN+rVV10": [1.2, 2.2, 3.0], "rev-vdW-DF2": [3.0, 3.8, 4.2], "optB88-vdW": [0.1, 0.8, 1.7], "spread": [2.9, 3.0, 2.5]}}, "at_250_C": {"the inhibitor": "By r²SCAN+rVV10, on W(110) the inhibitor stays unless it decomposes, and on Si₃N₄ it reacts too slowly to stay. On W(110) the layer's form comes from scission of its O–H bond, but a lone molecule mostly reacts by scission of one of its C–H bonds, from which no way to that form was calculated. On W(110) no rate is given for the layer's loss by heat. On Si₃N₄ the inhibitor would react in about 10^4.3 s, so a longer dose or a slightly lower barrier would leave some of it. On Si₃N₄ the inhibitor's own barrier is rough, as its top is no saddle.", "without the inhibitor": "By r²SCAN+rVV10, on W(110) the precursor binds by 6.3 eV and stays, and is assumed to be taken up at every collision, which is an upper limit, as any barrier on its way in is left out. On W(110) its bound state already has a bond far longer than in the gas, and so is partly reacted. On Si₃N₄ the precursor is taken up by reacting (N–H* + MoO₂(acac)₂ → N–MoO₂(acac)* + Hacac), at about 10^2 s⁻¹. On Si₃N₄ that reaction may have an easier way than the one that is given, so the rate may be too low. Its calculated uptake is at least tenfold faster on W(110) by r²SCAN+rVV10 and rev-vdW-DF2, but within tenfold on the two by optB88-vdW. It's over 1 s⁻¹ on both by all 3 methods."}}, "run_times": {"about": "Measured hours of all the calculations that this pair draws on, most of which other records share. A card is a GPU.", "programs": ["dft", "dft", "PET-MAD-S 1.6.0", "dft-python", "simple-dftd3 1.7"], "r²SCAN+rVV10": {"core_hours": 3744.03, "card_hours": 0.22}, "rev-vdW-DF2": {"core_hours": 261.29}, "optB88-vdW": {"core_hours": 294.85}, "HSE06-D3(BJ)": {"core_hours": 39.89, "card_hours": 0.1}, "ωB97M-V": {"core_hours": 243.92, "card_hours": 0.19}, "searches, and other runs": {"core_hours": 846.19, "card_hours": 0.36}}}